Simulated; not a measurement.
{"compound": "Zn4(C7H14NO2)4(Me)4", "formula": "C32H68N4O8Zn4", "g_per_mol": 898.4, "ligands_with_charges_guessed_from_their_bond_lengths": {"C7H14NO2": "CC(C)N(C(=O)[O-])C(C)C, bound by 2 O to 3 metal atoms", "Me": "[CH3-], bound by 1 C"}, "crystal": "The start is a measured structure (at 213 K, Tang et al., 2005, doi:10.1021/ic048830r; COD 4308381). As it's used here, it's in P4_1 and is made of molecules, with 4 C32H68N4O8Zn4 in a primitive cell.", "method": "Plane-wave PAW DFT in VASP 6.6.1, at 520 eV, without spin–orbit coupling. rev-vdW-DF2 relaxed the crystal, with its cell and in its starting symmetry unless a mode at Γ proved clearly unstable, and the free molecule. r²SCAN-D4, r²SCAN+rVV10 and, in all but the dearest crystals, PBE0-D4 are single points on those structures. The compound is taken to stay this crystal and to evaporate whole: melting, other crystal forms, the loss of a ligand and decomposition weren't calculated, so a value doesn't show that it can be sublimed. Each molecule is in a cube that keeps it over 9 Å from its images, with a dipole correction. The crystal's k-mesh is 2×2×1 for its energies, in a primitive cell of 12.8×12.8×26.6 Å, and repeats over at least 10.5 Å for its relaxation. This crystal has no PBE0-D4, as it would probably have taken over 10 hours on the one machine of 32 CPUs that a run has. No other size of molecule was tried in the vapour. Its vibrations weren't calculated, so it has no vapour pressure, and the crystal's stability is untested.", "known_errors": ["In a check against measurements, rev-vdW-DF2 met our marks for enthalpies and temperatures, but missed our mark for changes between like compounds. They're mostly halides, carbonyls, cyclopentadienyls and β-diketonates, with no amide or alkoxide. Some vibrations, single points and gases' shapes were redone after its first scores.", "On 69 measured crystals the enthalpy's mean error was 13% in rev-vdW-DF2, 13% in r²SCAN-D4, 19% in r²SCAN+rVV10 and 11% in PBE0-D4, with biases of +8%, +3%, +17% and +3%. Part of that is the measurements', as two of one compound differ by 13% on average, in the 39 that have several. In rev-vdW-DF2 the change between 92 like pairs was off by 14 kJ/mol (81% of its mean size), with the right sign in 40 of the 53 changes of 10 kJ/mol or more.", "On 29, the kelvins at which a measured pressure is reached were off by 8%, 12%, 8% and 12%, in that order of methods, and the pressures by a mean 1.0, 1.6, 1.0 and 1.7 powers of ten. For the 16 metal-organics, hypothetical packings included, log10 of the calculated pressure over the measured one averaged +1.2, +1.9, +0.1 and +2.4, and 9 M(acac)3's entropies of sublimation were 12 to 20% too high, which r²SCAN+rVV10's high enthalpies offset.", "Hypothetical packings were off by 24% in 25 enthalpies and 15% in 6 temperatures, in rev-vdW-DF2. The worst temperature, ZrBr4's, was off by -44%.", "A second DFT program, our DFT code, repeated 44 early crystals' static energies on the same structures. It differed by a mean 1.5% in r²SCAN+rVV10, but was always lower in rev-vdW-DF2: by 4 to 7% for compounds with carbon, and by up to 18% for halides.", "In small crystals, 680 eV (six tested) or finer grids (five) moved the static energies by 0.6% at most. Another 3 Å on the least vacuum and the mesh's least repeat (eleven) moved them by up to 0.3%, or 2% in SbI3. A larger cell for the vibrations moved six crystals' entropies by up to 1.6%, and their lowest optical modes by up to 7%, but in 39 whose first cell had forces of over 0.04 eV/Å it moved the entropy by up to 6%, and in 17 of those a low mode by 10 to 58%. ", "For a random 30 early molecules of over 35 atoms, a longer search of the gas's shapes, from another seed, gained at most 0.6 kJ/mol (0.3% of the static energy). "], "spin": {"net_unpaired_electrons": "0", "about": "No other spin of the crystal's own molecule was calculated. The monomer's spin was chosen separately."}, "sublimation": [{"change": "Zn4(C7H14NO2)4(Me)4, crystal → Zn4(C7H14NO2)4(Me)4, gas", "static_energy_kJ_per_mol": {"rev-vdW-DF2": 174.5, "r²SCAN-D4": 154.1, "r²SCAN+rVV10": 183.2, "range": "29.1 kJ/mol, 17% of their mean size"}, "enthalpy_at_298_K_kJ_per_mol_guessed_as_2RT_less": {"rev-vdW-DF2": 169.5, "r²SCAN-D4": 149.2, "r²SCAN+rVV10": 178.3, "range": "29.1 kJ/mol, 18% of their mean size"}}, {"change": "1/4 Zn4(C7H14NO2)4(Me)4, crystal → ZnC8H17NO2 (the monomer), gas", "static_energy_kJ_per_mol": {"rev-vdW-DF2": 127.2, "r²SCAN-D4": 137.6, "r²SCAN+rVV10": 148.3, "range": "21.1 kJ/mol, 15% of their mean size"}, "enthalpy_at_298_K_kJ_per_mol_guessed_as_2RT_less": {"rev-vdW-DF2": 122.3, "r²SCAN-D4": 132.6, "r²SCAN+rVV10": 143.3, "range": "21.0 kJ/mol, 16% of their mean size"}}], "parts_of_the_first_static_energy_kJ_per_mol": {"parting_the_rigid_molecules_in_rev-vdW-DF2": 191.7, "their_relaxing_in_the_gas_in_rev-vdW-DF2": -17.2, "the_D4_term_of_r²SCAN-D4": 116.8}, "in_rev-vdW-DF2": {"mean_bonds_Å": {"measured": {"Zn–O": 2.04, "Zn–C": 1.954}, "relaxed_crystal": {"Zn–O": 2.064, "Zn–C": 1.959}, "gas": {"Zn–O": 2.065, "Zn–C": 1.958}}, "crystal": {"density_g_per_cm3": 1.372, "short_contacts_between_molecules_Å": {"H···H": 2.14, "C···H": 2.79, "O···H": 2.62, "Zn···C": 3.74}, "space_group": "P4_1", "hall_symbol": "P 4w", "cell_Å_and_degrees": [12.794, 12.794, 26.583, 90.0, 90.0, 90.0], "fractional_sites": "Zn 0.4213 0.7523 0.1797; Zn 0.3562 0.9122 0.2798; Zn 0.5974 0.9724 0.1691; Zn 0.3517 0.0840 0.1722; O 0.2723 0.7941 0.1761; O 0.4321 0.0467 0.2881; O 0.6357 0.8872 0.2276; O 0.3856 0.0152 0.1060; O 0.4757 0.8213 0.2469; O 0.4773 0.8807 0.1391; O 0.2867 0.9547 0.2117; O 0.4936 0.0732 0.2088; N 0.6235 0.7613 0.2869; N 0.4385 0.8829 0.0546; N 0.1317 0.9028 0.1756; N 0.5721 0.1525 0.2765; C 0.5772 0.8254 0.2530; C 0.4324 0.9274 0.1008; C 0.2326 0.8829 0.1878; C 0.4973 0.0887 0.2576; C 0.7907 0.7177 0.2428; C 0.7869 0.8590 0.3105; C 0.5893 0.5764 0.3103; C 0.5723 0.7227 0.3746; C 0.2820 0.9588 0.0100; C 0.4629 0.0372 0.9983; C 0.5833 0.7878 0.0117; C 0.4122 0.6970 0.0311; C 0.0588 0.7202 0.1733; C 0.1082 0.8167 0.0928; C 0.0336 0.0601 0.1472; C 0.9974 0.9771 0.2323; C 0.4970 0.2356 0.3536; C 0.5978 0.0650 0.3607; C 0.6433 0.3268 0.2532; C 0.7561 0.1639 0.2475; C 0.7391 0.7569 0.2912; C 0.5612 0.6912 0.3193; C 0.3996 0.9380 0.0092; C 0.4907 0.7803 0.0477; C 0.0685 0.8259 0.1468; C 0.0796 0.0003 0.1919; C 0.5839 0.1674 0.3316; C 0.6456 0.2090 0.2432; C 0.4842 0.6146 0.1687; C 0.2762 0.8316 0.3296; C 0.6879 0.0346 0.1181; C 0.2751 0.2167 0.1712; H 0.7562 0.6429 0.2307; H 0.8745 0.7049 0.2498; H 0.7823 0.7745 0.2120; H 0.8720 0.8495 0.3139; H 0.7560 0.8783 0.3480; H 0.7706 0.9240 0.2847; H 0.5802 0.5560 0.2703; H 0.5371 0.5263 0.3327; H 0.6701 0.5581 0.3218; H 0.5472 0.8043 0.3803; H 0.6539 0.7149 0.3875; H 0.5235 0.6715 0.3982; H 0.2381 0.8861 0.0161; H 0.2584 0.9912 0.9733; H 0.2613 0.0151 0.0396; H 0.5469 0.0196 0.9961; H 0.4501 0.0962 0.0278; H 0.4385 0.0705 0.9619; H 0.6410 0.8455 0.0247; H 0.6226 0.7113 0.0091; H 0.5587 0.8088 0.9733; H 0.3459 0.6922 0.0574; H 0.4510 0.6201 0.0300; H 0.3814 0.7128 0.9931; H 0.0377 0.7310 0.2131; H 0.1324 0.6767 0.1714; H 0.9971 0.6738 0.1550; H 0.1035 0.8927 0.0735; H 0.0610 0.7598 0.0717; H 0.1900 0.7900 0.0923; H 0.0934 0.0741 0.1181; H 0.0044 0.1366 0.1600; H 0.9672 0.0186 0.1298; H 0.0328 0.9353 0.2643; H 0.9327 0.9291 0.2174; H 0.9634 0.0506 0.2464; H 0.4927 0.3115 0.3343; H 0.5126 0.2509 0.3938; H 0.4208 0.1963 0.3503; H 0.6500 0.0116 0.3403; H 0.5228 0.0254 0.3671; H 0.6338 0.0829 0.3974; H 0.5642 0.3587 0.2474; H 0.6968 0.3667 0.2270; H 0.6690 0.3464 0.2916; H 0.7564 0.0797 0.2389; H 0.7891 0.1755 0.2854; H 0.8084 0.2035 0.2206; H 0.7538 0.6975 0.3203; H 0.4796 0.7033 0.3078; H 0.4142 0.8825 0.9783; H 0.5209 0.7593 0.0850; H 0.9896 0.8601 0.1455; H 0.1414 0.0484 0.2089; H 0.6578 0.2107 0.3355; H 0.6169 0.1951 0.2048; H 0.4652 0.5841 0.1311; H 0.4566 0.5568 0.1966; H 0.5700 0.6205 0.1719; H 0.1915 0.8464 0.3262; H 0.2996 0.8503 0.3684; H 0.2887 0.7472 0.3241; H 0.7389 0.0954 0.1342; H 0.6406 0.0704 0.0880; H 0.7383 0.9745 0.1009; H 0.3277 0.2822 0.1618; H 0.2395 0.2332 0.2081; H 0.2120 0.2144 0.1431"}, "gas": {"Zn4(C7H14NO2)4(Me)4": {"search": "The learned potential OrbMol-v2 relaxed 40 shaken starts, with any groups turned, and no other isomer tried. DFT relaxed the shape that it has in the crystal's start, and the potential's lowest. They ended within 0.3 kJ/mol.", "ligand_atoms_at_bonding_distance": "Zn has 1 C and 3 O (×4)", "dipole_D": 0.14, "structure_Å": "Zn -2.124 -0.931 -0.405; Zn -0.338 2.078 -1.066; Zn 0.276 -0.692 2.226; Zn 2.178 -0.430 -0.780; O -1.394 -0.905 -2.248; O 1.041 2.576 0.269; O -1.173 0.646 2.449; O 1.520 -2.280 -0.502; O -1.591 0.988 0.245; O -0.418 -1.745 0.551; O 0.479 0.300 -1.812; O 1.533 0.483 0.994; N -2.710 2.203 1.837; N 0.080 -3.936 0.083; N 0.132 -0.588 -3.900; N 2.502 2.311 1.988; C -1.794 1.257 1.508; C 0.406 -2.620 0.034; C -0.275 -0.402 -2.619; C 1.663 1.783 1.061; C -3.633 1.309 3.986; C -1.845 3.128 3.998; C -4.960 2.599 0.855; C -3.179 4.421 0.827; C 1.211 -4.896 -1.936; C 2.323 -5.015 0.356; C -0.932 -5.219 1.959; C -2.083 -5.087 -0.310; C -2.046 -0.651 -5.137; C -0.850 -2.812 -4.499; C 2.379 -1.094 -4.824; C 1.157 1.046 -5.470; C 3.372 4.345 0.812; C 1.468 4.534 2.498; C 4.772 1.550 2.660; C 2.880 1.692 4.361; C -3.029 2.509 3.251; C -3.465 2.918 0.785; C 1.004 -4.979 -0.422; C -1.187 -4.376 0.707; C -0.701 -1.335 -4.872; C 1.402 -0.003 -4.382; C 2.727 3.773 2.078; C 3.265 1.434 2.902; C -3.861 -1.552 0.250; C -1.231 3.185 -2.412; C 1.160 -1.817 3.564; C 3.920 0.202 -1.411; H -4.480 0.890 3.422; H -4.002 1.630 4.973; H -2.885 0.519 4.132; H -2.165 3.439 5.004; H -1.470 4.015 3.466; H -1.025 2.404 4.099; H -5.129 1.513 0.794; H -5.480 3.076 0.010; H -5.423 2.973 1.782; H -2.098 4.614 0.743; H -3.546 4.887 1.756; H -3.682 4.918 -0.016; H 0.245 -4.919 -2.463; H 1.809 -5.756 -2.275; H 1.739 -3.972 -2.209; H 2.136 -5.079 1.439; H 2.922 -4.117 0.157; H 2.904 -5.900 0.054; H -0.308 -4.668 2.678; H -1.891 -5.457 2.444; H -0.434 -6.174 1.724; H -2.274 -4.440 -1.180; H -3.051 -5.330 0.154; H -1.639 -6.030 -0.667; H -1.900 0.406 -5.406; H -2.695 -0.701 -4.254; H -2.554 -1.152 -5.976; H 0.136 -3.281 -4.364; H -1.379 -3.345 -5.305; H -1.424 -2.926 -3.570; H 2.558 -1.811 -4.008; H 3.344 -0.640 -5.098; H 2.011 -1.649 -5.702; H 0.472 1.828 -5.109; H 0.732 0.604 -6.385; H 2.110 1.522 -5.744; H 4.276 3.778 0.543; H 3.663 5.392 0.988; H 2.674 4.312 -0.034; H 1.057 4.122 3.432; H 0.696 4.475 1.719; H 1.715 5.594 2.668; H 5.015 1.334 1.609; H 5.304 0.823 3.293; H 5.158 2.551 2.910; H 1.796 1.567 4.505; H 3.162 2.705 4.690; H 3.398 0.974 5.014; H -3.813 3.281 3.190; H -3.079 2.524 -0.164; H 0.479 -5.926 -0.219; H -1.691 -3.452 1.018; H -0.124 -1.294 -5.809; H 1.832 0.508 -3.511; H 3.459 3.883 2.895; H 2.959 0.413 2.643; H -4.067 -2.595 -0.037; H -4.681 -0.933 -0.148; H -3.895 -1.491 1.351; H -0.526 3.494 -3.201; H -1.665 4.100 -1.981; H -2.045 2.616 -2.892; H 1.603 -1.226 4.380; H 1.966 -2.402 3.093; H 0.449 -2.525 4.018; H 4.707 0.001 -0.666; H 3.889 1.291 -1.583; H 4.226 -0.281 -2.352"}, "ZnC8H17NO2 (the monomer)": {"search": "The learned potential OrbMol-v2 relaxed 40 shaken starts, with its groups turned and its ligands swung about the metal. DFT relaxed the shape that it has in the crystal's start, and the potential's lowest. They ended within 0.3 kJ/mol.", "net_unpaired_electrons": 0, "ligand_atoms_at_bonding_distance": "Zn has 1 C and 2 O", "dipole_D": 2.32, "structure_Å": "Zn -1.650 1.409 -0.698; O -0.824 0.483 0.921; O -0.045 0.243 -1.149; N 1.007 -0.885 0.571; C 0.045 -0.052 0.115; C -3.034 2.580 -1.345; C 2.900 -0.452 -1.007; C 1.351 -2.444 -1.354; C 0.852 -2.688 2.274; C 2.388 -0.693 2.626; C 2.001 -1.497 -0.341; C 1.079 -1.197 2.013; H -3.366 2.266 -2.344; H -2.655 3.610 -1.412; H -3.895 2.570 -0.663; H 3.372 0.195 -0.253; H 2.320 0.176 -1.696; H 3.697 -0.956 -1.575; H 0.739 -3.203 -0.844; H 2.133 -2.964 -1.930; H 0.713 -1.887 -2.052; H -0.109 -3.016 1.851; H 0.833 -2.878 3.358; H 1.652 -3.310 1.843; H 2.510 0.387 2.453; H 3.266 -1.213 2.210; H 2.385 -0.869 3.712; H 2.637 -2.107 0.320; H 0.248 -0.635 2.460"}}}, "run_times": ["r²SCAN single point on a molecule, to choose its spin, in VASP (116 atoms): 164 s on 32 vCPUs (Intel Xeon).", "rev-vdW-DF2 relaxation of a crystal and its cell in VASP, 2 runs (464 atoms): 3,668 to 10,905 s each on 32 vCPUs (Intel Xeon).", "single points on a crystal, up to r²SCAN+rVV10, in VASP (464 atoms): 5,331 s on 32 vCPUs (AMD EPYC).", "rev-vdW-DF2 single point on a molecule in its crystal's shape, in VASP (116 atoms): 265 s on 32 vCPUs (Intel Xeon).", "a search of a molecule's shapes, with the learned potential OrbMol-v2, 4 runs (29 to 116 atoms): 56 to 831 s each on 8 vCPUs (AMD EPYC).", "rev-vdW-DF2 relaxation of a molecule in VASP, 2 runs (116 atoms): 1,994 to 2,617 s each on 32 vCPUs (AMD EPYC, Intel Xeon).", "single points on a molecule, up to r²SCAN+rVV10, in VASP (116 atoms): 1,741 s on 32 vCPUs (Intel Xeon).", "single points on a molecule, up to PBE0, in VASP (116 atoms): 1,804 s on 32 vCPUs (AMD EPYC).", "r²SCAN single point on a molecule, to choose its spin, in VASP (29 atoms): 54 s on 16 vCPUs (Intel Xeon).", "rev-vdW-DF2 relaxation of a molecule in VASP, 2 runs (29 atoms): 934 to 1,334 s each on 16 vCPUs (AMD EPYC).", "single points on a molecule, up to r²SCAN+rVV10, in VASP (29 atoms): 463 s on 16 vCPUs (AMD EPYC).", "single points on a molecule, up to PBE0, in VASP (29 atoms): 146 s on 16 vCPUs (AMD EPYC)."]}